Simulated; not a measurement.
{"formula": "CaSc2TiO6", "space_group": "R3", "property": "point defect", "of": {"defect": "Ca vacancy"}, "method": {"name": "r²SCAN supercell at one k-point, searched from several starting structures in PBEsol, corrected for its size, and set against HSE06's band edges", "program": "VASP 6.6.1, with our DFT code for the band edges and the permittivity, and pydefect 0.10.1 for the correction", "known_error": "This sort of defect wasn't checked systematically, but donors' levels deeper than 0.1 eV were 0.4 eV from measured ones on average, and anion vacancies' 0.6 eV, and localised holes were up to 0.8 eV too deep; formation energies were 0.5 eV off for Schottky and Frenkel pairs, nearly all in halides, and a like calculation of neutral oxygen vacancies was 0.8 eV off."}, "notes": ["Charges from +4 to −2 were calculated, in a supercell of 60 atoms whose images lie 9.5 Å apart. There, at one mean-value k-point, away from Γ, VASP relaxed 50 defect structures with PBEsol, and then, with r²SCAN, the best at each charge that the defect held. A relaxation stops, often at its first step in the second functional, once it is predicted to gain under 4 meV more in the first or 8 meV in the second, and that gain is counted. One that runs out of steps may have up to 50 meV left. The size correction (after Kumagai and Oba) uses a static permittivity of 21 to 22 by axis.", "At a charge of 0 or above, the vacancy's holes can bond the anions around it in many ways. So further starting structures brought those anions together, or moved one towards the empty site. The most promising new structures, if any, were also relaxed in r²SCAN, and count where it finds them clearly lower. A still lower one isn't ruled out.", "The remaining notes are on the crystal's structure and ground state.", "In a wide-gap oxide of Ti, V, Nb, Ta, Mo or W, the gap in r²SCAN is typically 0 to 15% below the measured edge of absorption, by our tests."], "caution": "Some of these results are doubtful; see the notes after them.", "values": {"host_band_gap_eV": 5.21, "stable_charges": null, "transition_levels": [{"charges": "+4/+3", "above_valence_band_eV": 0.6, "below_conduction_band_eV": 4.61}, {"charges": "+3/+2", "above_valence_band_eV": 1.2, "below_conduction_band_eV": 4.01}, {"charges": "+2/+1", "above_valence_band_eV": 1.21, "below_conduction_band_eV": 4.0}, {"charges": "+1/0", "above_valence_band_eV": null, "below_conduction_band_eV": null}, {"charges": "0/-1", "above_valence_band_eV": null, "below_conduction_band_eV": null}, {"charges": "-1/-2", "above_valence_band_eV": 1.31, "below_conduction_band_eV": 3.9, "kind": "hole localised at the defect"}], "formation_energy_with_fermi_level_at_valence_band_top_eV": {"+4": null, "+3": null, "+2": 0.52, "+1": 1.73, "0": null, "-1": 4.2, "-2": 5.51}, "formation_energy_with_fermi_level_in_mid_gap_eV": 0.3, "growth_for_these_energies": {"favours_the_defect": "most", "chemical_potentials_from_elements_at_0_K_eV": {"Ca": -6.1}, "in_equilibrium_with": ["the phases into which the crystal would decompose, in its place", "O₂ gas at 1000 K and 1 bar", "solid CaTiO₃ from the Materials Project", "solid CaTi₂O₅ (structure by analogy)"]}, "opposite_growth": {"chemical_potentials_from_elements_at_0_K_eV": {"Ca": -1.48}, "in_equilibrium_with": ["the phases into which the crystal would decompose, in its place", "solid Sc₂O₃ from the Materials Project", "solid CaTiO₃ from the Materials Project", "solid TiO from the Materials Project", "solid CaSc₂O₄ from the Materials Project"], "adds_to_formation_energy_eV": 4.62}, "unpaired_electrons": {"+4": 0, "+3": 1, "+2": 0, "+1": 1, "0": 0, "-1": 1, "-2": 0}}, "structure": {"cell": {"a": 5.356, "c": 14.302}, "sites": [["Ca", "3a", 0, 0, 0], ["Sc", "3a", 0, 0, 0.2195], ["Sc", "3a", 0, 0, 0.7236], ["Ti", "3a", 0, 0, 0.5177], ["O", "9b", 0.0182, 0.3345, 0.1246], ["O", "9b", 0.0786, 0.7088, 0.2828]], "relaxed_in": "r²SCAN", "starting_structure": "a calculated one from the Alexandria database"}, "ground_state": {"method": "r²SCAN", "program": "our DFT code", "energy_above_hull_meV_per_atom": 74, "magnetic_order": "none"}, "notes_on_the_results": {"notes": ["Aligned by the mean electrostatic potential, HSE06's valence-band top lies 0.70 eV below r²SCAN's, and its conduction-band bottom 0.61 eV above r²SCAN's, whose gap is 3.90 eV with the supercell's settings. Unless it is said below, a deep level stays put while those edges move, so its depth changes by that edge's shift.", "At the level (−1/−2) the hole is localised on a single O (one with 2 Sc and 1 Ti neighbours). Its energy is taken from the orbital that it empties, in the distorted cell with that orbital filled, since r²SCAN would spread it out, and moves with the valence-band top from r²SCAN to HSE06.", "At a charge of −2, its 6 nearest O (at first 2.24 to 2.49 Å away) move about 0.1 Å outwards. At a charge of +1, with one unpaired electron and 64% of the atoms' spin on one O, one O atom nearby moves 2.1 Å, into the empty site, and then has 1 O at 1.36 Å. At a charge of +2, one O atom nearby moves 2.3 Å, into the empty site, and then has 2 O at 1.46 to 1.53 Å. At a charge of +3, with one unpaired electron and 79% of the atoms' spin on two O, one O atom nearby moves 2.3 Å, into the empty site, and then has 2 O at 1.31 to 1.41 Å. At a charge of +4, one O atom nearby moves 2.4 Å, into the empty site, and then has 2 O at 1.44 Å, while one other O atom moves 1.5 Å, and 4 atoms have between them formed 3 O–O bonds of 1.43 to 1.47 Å. At a charge of −1 the defect has the localised hole. 60% of its orbital is on one O, with 23% on another O nearby. The first O's bond to Ti, of 1.96 Å, lengthens by 0.12 Å, and its 2 bonds to Sc, of 1.99 to 2.07 Å, lengthen by between 0.06 and 0.10 Å.", "At a charge of 0 it or the atoms near it can rearrange, but the best such structure that was found misses being stable by 0.29 eV where it comes nearest: one O atom nearby moves 1.1 Å, and then has 1 O at 1.50 Å, while one other O atom moves 0.6 Å.", "These energies put the crystal 74 meV per atom above its competing phases of other formulas, so it is taken as level with them, which narrows the chemical potentials' range or fixes them.", "The following capture's numbers are only for information, and aren't settled, since the energy of one of its two charges isn't. At a charge of +1 the defect can capture an electron from the conduction-band bottom, which frees 3.68 eV. Its luminescence isn't settled, since the defect has no clear centre, which the size correction needs for a change of charge with the atoms held, so these numbers are only for information. The atoms then move, and give 2.16 eV to phonons, so the emission peaks at 1.52 eV. Of that relaxation, 0.49 eV is the correction for the cell's size, mostly for the ions' polarisation beyond it. The motion and its forces are only those within the cell. By the forces that set off that motion, the phonons' mean energy is 54 meV, and so the Huang–Rhys factor is 40. That makes the band 0.80 eV wide at half its height in the cold, and 0.91 eV at 300 K. The two states' parabolas cross 0.27 eV up, which is the classical barrier to capture without light. Any error in HSE06's gap passes into these energies. This capture is at the level (+1/0), 1.53 eV above the valence-band top and 3.68 eV below the conduction-band bottom. That isn't among the levels above, since the state at a charge of 0 misses being stable by 0.29 eV where it comes nearest. In that state, one O atom nearby moves 1.1 Å, and then has 1 O at 1.50 Å, while one other O atom moves 0.6 Å. The atoms' path between the two charges isn't known, so the phonons' energy, the Huang–Rhys factor and the barrier can't be trusted. The electron is taken from its band's edge, though by this method it first traps itself in this crystal, by 0.83 eV, which would lower the zero-phonon line by as much. In our tests in GaN, this method's emission peaks were 0.15 to 0.9 eV too low.", "Where this defect's charge is +4, +3, +2 or +1, an atom has left its site, or a carrier lies some way off, so the defect has no clear centre. The size correction's point charge is then put at whichever of several places, among the defect's parts, makes the correction largest. One point charge describes so extended a defect only roughly, so those energies and their levels are less sure.", "The closed shell at a charge of 0 came out unstable beside a stable open one, from whose structure it wasn't started. So a lower form or spin of it may have been missed, and its energy and levels aren't settled. By this method a hole also traps itself in the perfect crystal, by 0.67 eV, so no more than the rest of its depth binds it to the defect.", "These numbers aren't settled, and are only for information. The charges that came out stable are +4, +3, +2, +1, −1 and −2. With the Fermi level at the valence-band top, the formation energy came out at 3.26 eV at a charge of 0. Counted from the valence-band top, the runs put the level (+1/−1) at 1.24 eV.", "O₂ is taken as no richer than at 1000 K and 1 bar, and all else is at 0 K. With the Fermi level near enough to the valence-band top, or less than 2.45 eV below the conduction-band bottom, its energy may be below zero, and if so it would form until it had pushed the Fermi level back. No growth is in equilibrium with so unstable a crystal. Its own atoms' chemical potentials are on average 0.07 eV higher than those that are used, and one element's may be many times that, which would shift the formation energies, but not the levels.", "The level (+4/+3) lies inside r²SCAN's own valence band, and would leave the gap if it moved with that edge to HSE06's. By this method, the last hole at a charge of +4 is bound hardly more deeply, if at all, than one that traps itself in the perfect crystal, which gains 0.67 eV with its self-interaction avoided. So it may belong or pass to the host, and that charge may not be stable. The charge +2 is stable by only 0.01 eV, which is within this method's error, so it may not be stable at all. Only the nearest neighbours are listed, so longer bonds may be left out. In such a compound of Ti, HSE06's gap may be too wide as well as too narrow, and the levels' depths err with it. The edges' error also passes into the formation energies of charged states, and of those with a shallow or localised carrier.", "At one or more charges, the potentials at the distant atoms, on which the correction for the supercell's size is aligned, disagree among themselves. So that correction is unusually uncertain there, and the values that it's likeliest to spoil aren't given."]}, "run_times": {"this_property": ["Our DFT code, r²SCAN single point (10 atoms, 98 k-points): 8 s on 4 vCPUs (Intel Xeon).", "Our DFT code, HSE06 single point with band energies (10 atoms, 50 k-points, bands at 3 k-points): 33 s on 16 vCPUs (AMD EPYC).", "Our DFT code, r²SCAN single point with band energies (10 atoms, 196 k-points, bands at 4 k-points): 16 s on 4 vCPUs (AMD EPYC).", "Our DFT code, r²SCAN DFPT Γ-point phonons, permittivity and Born charges with their ground state (10 atoms, 98 k-points, further k-points of its own for the field's response): 20 s on 16 vCPUs (AMD EPYC).", "pydefect, finite-size charge corrections, 56 runs: 2 to 3 s each on 4 vCPUs (AMD EPYC), summing to 2.1 min.", "Its runs, timed or not, include those on the perfect crystal, and any on an element, but not those behind its hull of competing phases."]}}